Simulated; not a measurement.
{"formula": "Ni9InSb2", "space_group": "P4/mmm", "property": "electric field gradients and quadrupole couplings", "method": {"name": "r²SCAN", "program": "our DFT code", "known_error": "In our tests on 74 crystals, 83 quadrupole couplings of various elements lay typically 10% from the measured ones, and within 25% four times in five, though small ones can be far off."}, "notes": ["The gradients are for atoms at rest. Vzz is the tensor's principal value of largest size. A coupling is the size of eQVzz/h, for the isotope's tabulated quadrupole moment Q (Stone, IAEA, INDC(NDS)-0833, 2021). A site's number counts its element's sites in the structure's order.", "Spin–orbit coupling is left out, which can move the gradients at and beside In and Sb. In our tests it moved some heavy elements' by next to nothing, and Bi's in Bi₂Se₃ by over half.", "The gradient at Ni1, Ni2, Ni3 and Ni4 is less sure than the known error says. In our repeats of gradients over 0.3 × 10²¹ V/m² that passed our other checks, our DFT code's and VASP's sizes differed by over a quarter at 17 of 48 sites of Ni and 12 of 44 of Ir, against 4% of all others."], "caution": "Some of these results are doubtful; see the notes after them.", "structure": {"cell": {"a": 3.691, "c": 11.059}, "sites": [["Ni", "1a", 0, 0, 0], ["Ni", "2e", 0, 0.5, 0.5], ["Ni", "2g", 0, 0, 0.3372], ["Ni", "4i", 0, 0.5, 0.1696], ["In", "1c", 0.5, 0.5, 0], ["Sb", "2h", 0.5, 0.5, 0.331]], "relaxed_in": "r²SCAN", "starting_structure": "a calculated one from the Alexandria database"}, "values": {"sites": {"Ni1": {"Vzz_1e21_V_per_m2": -2.74, "asymmetry": 0.0, "isotope": "61Ni", "quadrupole_coupling_size_MHz": 10.7, "highest_NQR_line_MHz": 5.37}, "Ni2": {"Vzz_1e21_V_per_m2": -5.41, "asymmetry": 0.03, "isotope": "61Ni", "quadrupole_coupling_size_MHz": 21.2, "highest_NQR_line_MHz": 10.6}, "Ni3": {"Vzz_1e21_V_per_m2": -5.45, "asymmetry": 0.0, "isotope": "61Ni", "quadrupole_coupling_size_MHz": 21.3, "highest_NQR_line_MHz": 10.7}, "Ni4": {"Vzz_1e21_V_per_m2": -4.23, "asymmetry": 0.12, "isotope": "61Ni", "quadrupole_coupling_size_MHz": 16.6, "highest_NQR_line_MHz": 8.31}, "In": {"Vzz_1e21_V_per_m2": 0.64, "asymmetry": 0.0, "isotope": "115In", "quadrupole_coupling_size_MHz": 12.0, "highest_NQR_line_MHz": 2.0}, "Sb": {"Vzz_1e21_V_per_m2": 0.17, "asymmetry": 0.0, "Vzz_axis": "along c", "isotope": "121Sb", "quadrupole_coupling_size_MHz": 2.24, "highest_NQR_line_MHz": 0.672}}}, "ground_state": {"method": "r²SCAN", "program": "our DFT code", "energy_above_hull_meV_per_atom": 31, "magnetic_order": "none"}, "notes_on_the_results": {"notes": ["At Sb, a coarser mesh of k-points changes the gradient by 12%.", "By Löwdin's projections, Sb's p orbital along the axis of Vzz holds 1.18 electrons, and the two across it 1.19 each on average. These counts move charge from anions to cations, so they compare only between sites with like neighbours, and to about 0.03 electron. In our tests an imbalance of under 0.2 electron followed the gradient poorly.", "At Ni1, Ni2, Ni3, Ni4 and In, a coarser mesh of k-points may change the gradient by up to a quarter, or by 0.04 × 10²¹ V/m² where it is small."]}, "run_times": {"this_property": ["Our DFT code, r²SCAN single point with electric field gradients (12 atoms, 1,152 k-points): 22 s on 16 vCPUs (AMD EPYC).", "Our DFT code, r²SCAN single point with electric field gradients (12 atoms, 588 k-points): 38 s on 4 vCPUs (AMD EPYC).", "Our DFT code, r²SCAN single point (12 atoms, 588 k-points): 55 s on 4 vCPUs (AMD EPYC).", "Together these used 12 vCPU-minutes."]}}